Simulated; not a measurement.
{"formula": "V3Mn", "space_group": "Cmcm", "property": "Bader charges", "method": {"name": "r²SCAN, with Bader's analysis of the density", "program": "our DFT code", "known_error": "In our tests on over 100 crystals, our DFT code's and VASP's mean charges of an element differed by 0.01 e in the median, and by about 0.3 e at most, in perchlorates, where our DFT code's match a calculation with all the electrons."}, "notes": ["Sites are numbered by element in the order of the structure's list, and are given only where an element's atoms differ by 0.05 e or more.", "A Bader charge is not an oxidation state: in a salt it's usually smaller, and in an alloy it also counts how the atoms share the space.", "Our own script averages the atoms' charges, and gives any maximum of the density on a bond between two like atoms of a non-metal or metalloid to those atoms.", "Electrons between the atoms, as in an electride, count as an atom's unless the density has a maximum there.", "The remaining notes are on the crystal's structure and ground state.", "r²SCAN can give a metal moments that are too large, or that the real one lacks, and can choose the wrong order."], "structure": {"cell": {"a": 8.303, "b": 8.407, "c": 2.954}, "sites": [["V", "4c", 0, 0.1252, 0.25], ["V", "8g", 0.2465, 0.3749, 0.25], ["Mn", "4c", 0, 0.6265, 0.25]], "relaxed_in": "r²SCAN", "starting_structure": "a calculated one from the Alexandria database"}, "values": {"mean_charges_e": {"V": 0.22, "Mn": -0.65}, "charges_of_unlike_sites_e": {"V1": 0.16, "V2": 0.24}, "mean_basin_volumes_Å3": {"V": 12.3, "Mn": 14.5}}, "ground_state": {"method": "r²SCAN", "program": "our DFT code", "energy_above_hull_meV_per_atom": 50, "magnetic_order": "antiferromagnetic"}, "notes_on_the_results": {"notes": ["The remaining notes are on the crystal's structure and ground state.", "Another structure of this formula, one from Alexandria in space group Immm, lies 33 meV per atom below the crystal."]}, "run_times": {"this_property": ["Our DFT code, r²SCAN single point with Bader charges (8 atoms, 900 k-points, spin-polarised): 83 s on 16 vCPUs (Intel Xeon)."]}}